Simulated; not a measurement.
{"formula": "Fe6O5F7", "space_group": "P1", "property": "band gap", "method": {"name": "HSE06, without phonons or spin–orbit coupling", "program": "dft", "known_error": "In our tests on 44 magnetic insulators of 3d metals, HSE06 missed the measured gap, mostly an edge of absorption, by 0.7 eV on average, and was usually too wide."}, "notes": ["The least direct gap is taken within one spin.", "Coordinates of k are in the reciprocal axes of the conventional cell.", "The remaining notes are on the crystal's structure and ground state.", "r²SCAN+U can choose the wrong magnetic order, or give one to a crystal that really has none."], "caution": "The crystal's structure or ground state is in some doubt; see the notes after the results.", "structure": {"cell": {"a": 4.692, "b": 5.606, "c": 7.664, "alpha": 85.51, "beta": 88.04, "gamma": 87.7}, "sites": [["Fe", "1a", 0, 0, 0], ["Fe", "1a", 0.0014, 0.3732, 0.6773], ["Fe", "1a", 0.4368, 0.5308, 0.9985], ["Fe", "1a", 0.4643, 0.8444, 0.6688], ["Fe", "1a", 0.5033, 0.1848, 0.3335], ["Fe", "1a", 0.9446, 0.7153, 0.3359], ["O", "1a", 0.1757, 0.0611, 0.7697], ["O", "1a", 0.1783, 0.7221, 0.1124], ["O", "1a", 0.2773, 0.5596, 0.7727], ["O", "1a", 0.7756, 0.6511, 0.5669], ["O", "1a", 0.7871, 0.9971, 0.2237], ["F", "1a", 0.1764, 0.3865, 0.431], ["F", "1a", 0.2736, 0.8816, 0.44], ["F", "1a", 0.273, 0.2294, 0.0945], ["F", "1a", 0.6781, 0.5029, 0.221], ["F", "1a", 0.6768, 0.8147, 0.9023], ["F", "1a", 0.6815, 0.1517, 0.5843], ["F", "1a", 0.7728, 0.3242, 0.9091]], "relaxed_in": "r²SCAN+U (U = 2.5 eV on Fe)", "starting_structure": "a calculated one from the Materials Project"}, "values": {"band_gap_eV": 1.77, "gap_type": "indirect, but nearly direct", "valence_top_at": "zone-boundary point k = (0.5, 0.5, 0)", "conduction_bottom_at": "zone-boundary point k = (0, 0, 0.5)", "least_direct_gap_eV": 1.8, "least_direct_gap_at": "zone-boundary point k = (0, 0, 0.5)", "sizes_of_the_largest_moments_within_atomic_spheres_μB": {"Fe": 4.0, "O": 0.24}}, "ground_state": {"method": "r²SCAN+U", "program": "dft", "energy_above_hull_meV_per_atom": 43, "band_gap_eV": 1.25, "magnetic_order": "ferrimagnetic"}, "notes_on_the_results": {"notes": ["Both edges belong to the majority spin.", "The remaining notes are on the crystal's structure and ground state.", "Another structure of this formula, one from the Materials Project in space group C2, lies 10 meV per atom below the crystal."]}, "run_times": {"this_property": ["HSE06 single point with band energies (18 atoms, 40 k-points, bands at 6 k-points, spin-polarised): 2.5 min on 16 vCPUs (Intel Xeon)."]}}